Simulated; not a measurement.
{"formula": "Pb2GdAl3O8", "space_group": "Pn-3m", "property": "Bader charges", "method": {"name": "r²SCAN, with Bader's analysis of the density", "program": "our DFT code", "known_error": "In our tests on over 100 crystals, our DFT code's and VASP's mean charges of an element differed by 0.01 e in the median, and by about 0.3 e at most, in perchlorates, where our DFT code's match a calculation with all the electrons."}, "notes": ["Sites are numbered by element in the order of the structure's list, and are given only where an element's atoms differ by 0.05 e or more.", "A Bader charge is not an oxidation state: in a salt it's usually smaller, and in an alloy it also counts how the atoms share the space.", "Our own script averages the atoms' charges, and gives any maximum of the density on a bond between two like atoms of a non-metal or metalloid to those atoms.", "The values leave out spin–orbit coupling.", "The remaining notes are on the crystal's structure and ground state.", "The gap in r²SCAN is typically 20 to 30% too narrow, by our tests.", "With spin–orbit coupling a gap in r²SCAN is usually too narrow, so it needn't be nearer the real one than the gap without.", "r²SCAN can choose the wrong magnetic order, or give one to a crystal that really has none."], "caution": "The crystal's structure or ground state is in some doubt; see the notes after the results.", "values": {"mean_charges_e": {"Pb": 1.35, "Gd": 2.22, "Al": 2.57, "O": -1.58}, "charges_of_unlike_sites_e": {"O1": -1.3, "O2": -1.67}, "mean_basin_volumes_Å3": {"Pb": 25.2, "Gd": 14.8, "Al": 3.5, "O": 17.2}}, "structure": {"origin_choice": 2, "cell": {"a": 9.484}, "sites": [["Pb", "8e", 0.3836, 0.3836, 0.3836], ["Gd", "4b", 0, 0, 0], ["Al", "12f", 0.5, 0.25, 0.75], ["O", "8e", 0.1393, 0.1393, 0.1393], ["O", "24k", 0.0923, 0.0923, 0.7641]], "relaxed_in": "r²SCAN", "starting_structure": "a measured one from the Crystallography Open Database"}, "ground_state": {"method": "r²SCAN", "program": "our DFT code", "energy_above_hull_meV_per_atom": 22, "magnetic_order": "ferromagnetic", "kind_of_order_is_decided_in_this_method": false}, "notes_on_the_results": {"notes": ["The remaining notes are on the crystal's structure and ground state.", "The magnetic order is undecided, since the lowest states are too close to rank with confidence.", "The ground state's band edges weren't searched for again with spin–orbit coupling, so its gap with that may be too wide."]}, "run_times": {"this_property": ["Our DFT code, r²SCAN single point with Bader charges (56 atoms, 54 k-points, spin-polarised): 67 s on 16 vCPUs (AMD EPYC)."]}}